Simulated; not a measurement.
{"formula": "RbTlTeSe4", "space_group": "Cm", "property": "relaxed structure and formation energy", "method": {"name": "r²SCAN+rVV10", "program": "our DFT code"}, "notes": ["A learned potential took the relaxation's first steps, and DFT finished it. No distortion of lower symmetry was looked for, except any that an order of spins or orbitals brings, so the crystal may be unstable against one.", "The values with spin–orbit coupling rest on a further run, with no atom moved. All the others leave it out. In our tests on six compounds, our DFT code and VASP differed by 0.01 eV per atom on average in the coupling's effect on the formation energy.", "The hull is built from a list of measured and predicted phases of these elements, in the same method. Most of those were relaxed by a learned potential and then loosely by DFT, which in a few left the potential's cell as it was.", "Without spin–orbit coupling, which lowers free atoms of Tl, Pb, Bi and Po, the cohesive energy is too high.", "A label such as Se1 counts that element's sites, in the structure's order.", "The formation energy is relative to bcc Rb, hcp Tl, trigonal Te and trigonal Se.", "Our list of phases has no other structure of this formula, so none was compared.", "Without spin–orbit coupling, a narrow gap in r²SCAN+rVV10 of a compound of Sb, Te, Hg or Tl can be too wide as well as too narrow."], "values": {"formation_energy_eV_per_atom": -0.488, "energy_above_hull_meV_per_atom": 3, "cohesive_energy_eV_per_atom": 2.84, "band_gap_eV": 0.9, "gap_is_direct": false, "least_direct_gap_eV": 1.09, "density_g_per_cm3": 5.71, "volume_Å3_per_atom": 30.44, "magnetic_order": "none", "formation_energy_with_spin_orbit_eV_per_atom": -0.465, "band_gap_with_spin_orbit_eV": 0.85, "least_direct_gap_with_spin_orbit_eV": 1.05, "dimensions_of_bonding": 3, "is_polar": true, "nearest_neighbours_Å": {"Se–Se": 2.38, "Te–Se": 2.83, "Tl–Se": 3.3, "Rb–Se": 3.44}, "neighbours": {"Rb": "8 Se at 3.44 to 3.55 Å, 1 Te at 3.73 Å and 1 Tl at 3.89 Å", "Tl": "8 Se (2 at 3.30, 2 at 3.45 and 4 at 3.62 Å), 1 Te at 3.54 Å and 1 Rb at 3.89 Å", "Te": "4 Se at 2.83 Å, 1 Tl at 3.54 Å and 1 Rb at 3.73 Å", "Se1": "1 Se at 2.38 Å, 1 Te at 2.83 Å (Se–Se–Te 103°), 2 Tl at 3.30 and 3.62 Å and 2 Rb at 3.51 and 3.55 Å", "Se2": "1 Se at 2.38 Å, 1 Te at 2.83 Å (Se–Se–Te 101°), 2 Rb at 3.44 and 3.45 Å and 2 Tl at 3.45 and 3.62 Å"}, "lowest_mixture_of_other_formulas": [{"formula": "Rb2TeSe4", "space_group": "C2/m", "share_of_atoms": 0.5, "formation_energy_eV_per_atom": -0.749, "structure_is_from": "the Materials Project"}, {"formula": "Tl2TeSe3", "space_group": "P-1", "share_of_atoms": 0.429, "formation_energy_eV_per_atom": -0.27, "structure_is_by_analogy": true}, {"formula": "Se", "share_of_atoms": 0.071}], "energy_above_that_mixture_meV_per_atom": 3}, "structure": {"cell": {"a": 10.76, "b": 8.53, "c": 5.177, "beta": 116.24}, "sites": [["Rb", "2a", 0, 0, 0], ["Tl", "2a", 0.3589, 0, 0.6734], ["Te", "2a", 0.6719, 0, 0.3176], ["Se", "4b", 0.0795, 0.2661, 0.5787], ["Se", "4b", 0.2581, 0.2579, 0.0592]], "relaxed_in": "r²SCAN+rVV10", "before_relaxation": {"source": "a guess, made by putting other elements into another crystal's structure, and relaxing or resizing it with learned potentials", "space_group": "Cm", "cell": {"a": 10.801, "b": 8.717, "c": 5.218, "beta": 116.2}, "sites": [["Rb", "2a", 0, 0, 0], ["Tl", "2a", 0.3613, 0, 0.6813], ["Te", "2a", 0.669, 0, 0.3203], ["Se", "4b", 0.077, 0.2712, 0.5811], ["Se", "4b", 0.2552, 0.2622, 0.0565]]}}, "notes_on_the_results": {"notes": ["Through its 8 Se, Tl shares edges with 2 Tl and 3 Te, and corners with 4 Tl and 2 Te. Through its 4 Se, Te shares edges with 3 Tl, and corners with 2 Tl. That count leaves out Rb.", "The relaxed crystal is itself among the listed phases, one built by analogy with a form of RbKTeSe₄.", "No moments survive from a start with parallel spins.", "The band gap is indirect, from Γ to a point near k = (1, 0.43, −0.5). The least direct gap lies at a point near k = (0.46, 0, 0.28). Here k is in the reciprocal axes of the conventional cell."], "on_the_method": {"known_error": "On compounds with a large volume per atom in our tests, it missed measured formation enthalpies by 0.06 eV per atom and volumes by 1.7% on average. Its competing phases and elements may have used any of our builds. Put on one zero, their energies agreed within 0.13 meV per atom in nine of ten, but about one magnetic run in fifty ended in another state."}}, "run_times": {"relaxation_and_ground_state": ["The learned potential PET-MAD, first guess at the structure, which DFT may not use (7 atoms): 12 s on 4 vCPUs (AMD EPYC).", "Our DFT code, r²SCAN+rVV10 single point, 3 runs (7 atoms): from 12 s (72 k-points) to 20 s (180 k-points) on 4 vCPUs (Intel Xeon), summing to 50 s.", "Our DFT code, r²SCAN+rVV10 relaxation (7 atoms, 45 k-points, 6 steps): 21 s on 4 vCPUs (Intel Xeon).", "Our DFT code, r²SCAN+rVV10 single point with band energies, 2 runs (7 atoms, 120 k-points): 9 s (bands at 77 k-points) and 14 s (bands at 190 k-points) on 16 vCPUs (AMD EPYC).", "Our DFT code, r²SCAN+rVV10 single point with band energies (7 atoms, 120 k-points, bands at 34 k-points): 25 s on 4 vCPUs (Intel Xeon).", "Our DFT code, r²SCAN+rVV10+SOC single point with band energies (7 atoms, 72 k-points, bands at 13 k-points): 14 s on 16 vCPUs (AMD EPYC).", "Together these used 17 vCPU-minutes."]}}